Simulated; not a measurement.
{"formula": "LiMnHP2O7", "space_group": "P-1", "property": "effective masses", "method": {"name": "r²SCAN+U without spin–orbit coupling or phonons, as the bare bands' conductivity masses, averaged over each edge's carriers at 300 K", "program": "The DFT code and BoltzTraP2 26.3.1"}, "notes": ["A carrier's mass is the harmonic mean over directions.", "The distance to the next band is the least at one k-point, among the states within 0.1 eV of the edge.", "The moments are held in their order, which a real crystal may have lost at 300 K. Another order, even of nearly the same energy, can halve or double a heavy mass.", "Values are capped at 50 mₑ. A heavier mass is only rough, and the interpolation's noise can make it far too light.", "These masses can depend strongly on the U, and with the same U two codes differed by a quarter in one of our tests. Real carriers in such a crystal may hop as small polarons, which are left out.", "The remaining notes are on the crystal's structure and ground state.", "In our tests on oxides of divalent Mn or Ni, the gap in r²SCAN with a U was mostly too narrow, by up to 1.8 eV.", "r²SCAN+U can choose the wrong magnetic order, or give one to a crystal that really has none."], "caution": "Some of these results are doubtful; see the notes after them.", "structure": {"cell": {"a": 6.496, "b": 6.462, "c": 6.577, "alpha": 88.19, "beta": 69.4, "gamma": 82.95}, "sites": [["Li", "2i", 0.2266, 0.3938, 0.343], ["Mn", "2i", 0.1046, 0.1526, 0.7757], ["H", "2i", 0.347, 0.6599, 0.9957], ["P", "2i", 0.227, 0.6577, 0.7296], ["P", "2i", 0.36, 0.892, 0.3157], ["O", "2i", 0.0537, 0.8251, 0.8629], ["O", "2i", 0.1283, 0.481, 0.6649], ["O", "2i", 0.2284, 0.0953, 0.4219], ["O", "2i", 0.2314, 0.7639, 0.2199], ["O", "2i", 0.3889, 0.7477, 0.5163], ["O", "2i", 0.3915, 0.5809, 0.8508], ["O", "2i", 0.4054, 0.0957, 0.8287]], "relaxed_in": "r²SCAN+U (U = 1.7 eV on Mn)", "starting_structure": "a calculated one from the Materials Project"}, "values": {"electron_mass_mₑ": 0.57, "electron_masses_by_direction_mₑ": {"at 13° from [11−1]": 0.53, "at 17° from [1−1−1]": 0.59, "at 13° from [101]": 0.6}, "electron_density_of_states_mass_mₑ": 0.56, "effective_density_of_conduction_states_at_300_K_per_cm3": 1e+19, "distance_to_the_next_conduction_band_of_its_spin_eV": 0.61, "hole_mass_mₑ": 50, "hole_masses_by_direction_mₑ": {"at 2° from c": 23, "at 21° from [1−10]": "over 50", "at 17° from [110]": "over 50"}, "hole_density_of_states_mass_mₑ": 17, "effective_density_of_valence_states_at_300_K_per_cm3": 1.7e+21, "distance_to_the_next_valence_band_of_its_spin_eV": 0.0}, "ground_state": {"method": "r²SCAN+U", "program": "dft", "energy_above_hull_meV_per_atom": 26, "magnetic_order": "antiferromagnetic"}, "notes_on_the_results": {"notes": ["Holes: 22.9 mₑ at 2° from c, 99 at 21° from [1−10] and 150 at 17° from [110], with a harmonic mean of 49.6. Their density-of-states mass, with all bands and valleys, is 16.6 mₑ. At the edge's own wavevector, the next band of its spin lies 0.14 eV lower. Among the states within 0.1 eV of the edge, that vertical distance falls to zero.", "The magnetic cell is twice as large as the crystal's primitive cell. That folds the bands, so the next band can be the same one, brought from another wavevector.", "A check of the slopes at some points suggests that the interpolation makes the holes about 10% too heavy."], "on_the_method": {"known_error": "We have no test on magnets or on bands as narrow as its holes', whose masses depend strongly on the functional and the U, and whose real carriers often hop as small polarons."}}, "run_times": {"this_property": ["r²SCAN+U single point with band energies, 5 runs (48 atoms, 90 k-points, spin-polarised): from 98 s (bands at 58 k-points) to 5.7 min (bands at 320 k-points) on 16 vCPUs (Intel Xeon), summing to 18 min.", "BoltzTraP2, band interpolation and Boltzmann transport (48 atoms, 8 bands, 392 irreducible k-points): 7 s on 4 vCPUs (AMD EPYC).", "Together these used 4.7 vCPU-hours."]}}